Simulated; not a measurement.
{"formula": "CaNb3O6", "space_group": "Immm", "property": "Raman spectrum", "method": {"name": "harmonic modes at Γ, from force constants by displacements in r²SCAN", "program": "The DFT code, with our own scripts for the modes and their symmetries", "known_error": "In our tests on 11 magnets with a gap, ten of them with a U, half of 62 measured Raman lines were met within 1.2%, and nine in ten within 3.8%."}, "notes": ["Only a few kinds of bond are examined in naming a mode's motion, so it may also stretch others.", "The magnetic order has less symmetry than the atoms, and the modes are averaged over its domains, so any splitting that it causes is left out.", "Scattering by magnons is left out.", "The remaining notes are on the crystal's structure and ground state.", "r²SCAN can choose the wrong magnetic order, or give one to a crystal that really has none."], "caution": "The crystal's structure or ground state is in some doubt; see the notes after the results.", "structure": {"cell": {"a": 6.707, "b": 7.074, "c": 10.277}, "sites": [["Ca", "4e", 0.2474, 0, 0], ["Nb", "4f", 0.3071, 0.5, 0], ["Nb", "8l", 0, 0.2242, 0.2766], ["O", "4i", 0, 0, 0.158], ["O", "4j", 0.5, 0, 0.1594], ["O", "16o", 0.2288, 0.3025, 0.1342]], "relaxed_in": "r²SCAN", "starting_structure": "a calculated one from the Open Quantum Materials Database"}, "values": {"lines_allowed_by_symmetry": 30, "strongest_line_cm-1": null, "strongest_line_percent_of_area": null, "strongest_line_efficiency_1e-9_per_cm_per_sr": null, "total_efficiency_1e-9_per_cm_per_sr": null, "lines": [{"frequency_cm-1": 124, "symmetry": "B1g", "kinetic_energy_and_motion": "Ca 91%"}, {"frequency_cm-1": 157, "symmetry": "B3g", "kinetic_energy_and_motion": "Nb 96%"}, {"frequency_cm-1": 158, "symmetry": "B2g", "kinetic_energy_and_motion": "Nb 49%, Ca 35%, O 16%"}, {"frequency_cm-1": 161, "symmetry": "Ag", "kinetic_energy_and_motion": "Nb 77%"}, {"frequency_cm-1": 189, "symmetry": "B1g", "kinetic_energy_and_motion": "Nb 80%, O 19%"}, {"frequency_cm-1": 190, "symmetry": "B3g", "kinetic_energy_and_motion": "Nb 91%"}, {"frequency_cm-1": 210, "symmetry": "B2g", "kinetic_energy_and_motion": "Ca 40%, Nb 39%, O 21%"}, {"frequency_cm-1": 240, "symmetry": "B2g", "kinetic_energy_and_motion": "Nb 63%, O 37%"}, {"frequency_cm-1": 242, "symmetry": "Ag", "kinetic_energy_and_motion": "Nb 77%, Ca 21%"}, {"frequency_cm-1": 263, "symmetry": "B1g", "kinetic_energy_and_motion": "Nb 57%, O 36%"}, {"frequency_cm-1": 267, "symmetry": "B3g", "kinetic_energy_and_motion": "O 95%"}, {"frequency_cm-1": 284, "symmetry": "Ag", "kinetic_energy_and_motion": "Nb 79%"}, {"frequency_cm-1": 299, "symmetry": "B2g", "kinetic_energy_and_motion": "O 75%, Ca 15%"}, {"frequency_cm-1": 326, "symmetry": "B1g", "kinetic_energy_and_motion": "O 71%, Nb 27%"}, {"frequency_cm-1": 334, "symmetry": "Ag", "kinetic_energy_and_motion": "O 79%, Nb 17%"}, {"frequency_cm-1": 344, "symmetry": "Ag", "kinetic_energy_and_motion": "Ca 58%, Nb 28%"}, {"frequency_cm-1": 365, "symmetry": "B2g", "kinetic_energy_and_motion": "O 86%"}, {"frequency_cm-1": 372, "symmetry": "B2g", "kinetic_energy_and_motion": "O 89%"}, {"frequency_cm-1": 393, "symmetry": "B3g", "kinetic_energy_and_motion": "O 98%; stretches Nb–O"}, {"frequency_cm-1": 421, "symmetry": "Ag", "kinetic_energy_and_motion": "O 96%"}, {"frequency_cm-1": 461, "symmetry": "B3g", "kinetic_energy_and_motion": "O 98%; stretches Nb–O"}, {"frequency_cm-1": 484, "symmetry": "B2g", "kinetic_energy_and_motion": "O 86%; stretches Nb–O"}, {"frequency_cm-1": 489, "symmetry": "B1g", "kinetic_energy_and_motion": "O 80%, Nb 19%; stretches Nb–O"}, {"frequency_cm-1": 517, "symmetry": "Ag", "kinetic_energy_and_motion": "O 89%; stretches Nb–O"}, {"frequency_cm-1": 518, "symmetry": "B3g", "kinetic_energy_and_motion": "O 97%; stretches Nb–O"}, {"frequency_cm-1": 618, "symmetry": "B1g", "kinetic_energy_and_motion": "O 93%; stretches Nb–O"}, {"frequency_cm-1": 627, "symmetry": "B2g", "kinetic_energy_and_motion": "O 89%; stretches Nb–O"}, {"frequency_cm-1": 627, "symmetry": "Ag", "kinetic_energy_and_motion": "O 92%; stretches Nb–O"}, {"frequency_cm-1": 636, "symmetry": "B3g", "kinetic_energy_and_motion": "O 100%; stretches Nb–O"}, {"frequency_cm-1": 670, "symmetry": "Ag", "kinetic_energy_and_motion": "O 99%; stretches Nb–O"}], "optical_modes_by_where_symmetry_allows_them": {"Raman": "9Ag + 6B1g + 8B2g + 7B3g", "infrared": "8B1u + 8B2u + 7B3u", "neither Raman nor infrared": "4Au"}}, "ground_state": {"method": "r²SCAN", "program": "dft", "energy_above_hull_meV_per_atom": 12, "magnetic_order": "antiferromagnetic"}, "notes_on_the_results": {"notes": ["The lines' areas aren't calculated. The DFT code gives a magnet's only in a GGA, and in PBEsol without a U this one has no gap, or almost none.", "A separate calculation of its harmonic spectrum, by frozen waves, found no imaginary mode at its own wavevectors.", "The remaining notes are on the crystal's structure and ground state.", "In r²SCAN, a gap as narrow as this crystal's is often half the real one, or less."]}, "run_times": {"this_property": ["r²SCAN finite-difference Γ-point phonons with their ground state (40 atoms, 96 k-points, spin-polarised): 38 min on 16 vCPUs (AMD EPYC).", "PBEsol single point (40 atoms, 24 k-points, spin-polarised): 16 s on 16 vCPUs (AMD EPYC).", "Together these used 10 vCPU-hours."]}}